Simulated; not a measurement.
{"material": "amorphous Si₄₇Al₂₅Zn₁₆La₁₂ oxide", "nominal_atomic_percent": {"Al": 9.42, "La": 4.52, "O": 62.34, "Si": 17.7, "Zn": 6.03}, "how_its_cells_were_made": "The learned potential PET-MAD-S 1.6 cooled 6 melts of about 100 atoms (starting temperature 3700 to 4300 K) at 81 to 95 K/ps, with its pressure corrected to DFT's, to 45% of their starting temperature, and then to 300 K in a few ps. VASP, in r²SCAN+rVV10 without spin, then relaxed each glass's atoms and volume at 0 K. Springs kept the hot anions from pairing. So fast a quench leaves more disorder than a real glass has, and the composition may really crystallise or unmix.", "cell": "Number 2 of 6. One cell's values scatter about the glass's.", "atoms_in_the_cell": {"Al": 10, "La": 4, "O": 63, "Si": 18, "Zn": 6}, "structure": {"method": "A learned potential's quench, last relaxed in r²SCAN+rVV10 by our DFT code.", "cubic_cell_side_angstrom": 10.925, "positions_angstrom": {"Al": [[6.82, 4.7, 6.99], [0.24, 3.05, 4.27], [5.15, 1.31, 5.49], [8.38, 9.44, 6.15], [8.53, 6.55, 2.16], [5.74, 6.15, 9.6], [10.76, 0.09, 1.37], [9.53, 8.88, 3.4], [0.88, 7.11, 2.41], [6.54, 8.33, 3.64]], "La": [[5.68, 8.95, 0.49], [0.67, 4.07, 8.18], [1.27, 8.07, 6.0], [7.68, 0.86, 2.73]], "O": [[9.55, 10.24, 2.33], [4.79, 7.24, 1.91], [1.25, 8.59, 1.59], [0.15, 6.16, 6.94], [4.99, 2.63, 9.51], [10.92, 1.31, 4.25], [6.85, 9.75, 6.86], [8.32, 5.87, 3.78], [6.47, 1.58, 4.43], [6.21, 10.53, 9.31], [3.69, 7.47, 6.69], [7.19, 10.74, 0.65], [2.91, 3.48, 7.37], [3.3, 9.78, 0.35], [9.64, 3.74, 4.76], [7.32, 1.96, 9.99], [8.05, 8.92, 4.47], [5.77, 4.79, 8.54], [4.21, 2.77, 5.17], [9.19, 6.13, 8.77], [0.18, 10.34, 10.7], [10.1, 7.34, 2.8], [1.55, 0.27, 1.82], [3.24, 9.5, 3.01], [6.9, 5.47, 1.69], [2.27, 0.61, 8.6], [2.7, 3.41, 0.86], [0.18, 1.95, 7.72], [4.58, 4.84, 2.82], [8.8, 10.9, 9.42], [5.23, 7.4, 4.5], [5.81, 9.85, 3.02], [0.17, 3.77, 0.03], [8.58, 5.44, 6.45], [4.88, 5.42, 0.09], [1.42, 5.78, 1.41], [1.15, 10.88, 6.19], [3.85, 5.29, 5.51], [5.3, 1.02, 7.23], [2.17, 8.43, 8.47], [6.91, 4.19, 5.2], [6.13, 6.34, 6.7], [4.61, 7.47, 9.29], [2.14, 4.88, 9.84], [7.46, 7.98, 2.18], [7.34, 3.22, 7.79], [10.88, 9.44, 4.48], [0.44, 3.32, 2.55], [9.32, 8.07, 6.79], [1.82, 7.05, 3.94], [0.04, 10.14, 8.23], [8.96, 3.96, 1.6], [9.49, 8.44, 9.79], [4.3, 10.79, 5.02], [7.09, 7.23, 10.04], [9.9, 1.6, 1.15], [1.64, 3.72, 5.13], [4.27, 1.0, 2.56], [9.34, 10.87, 5.92], [4.36, 9.65, 7.87], [7.2, 4.26, 10.43], [6.62, 2.88, 1.9], [9.18, 6.38, 0.52]], "Si": [[5.25, 5.71, 1.65], [3.12, 3.81, 5.78], [10.33, 3.14, 1.34], [3.73, 8.2, 8.17], [10.76, 0.02, 5.17], [5.74, 10.45, 7.75], [1.59, 4.55, 0.43], [8.43, 4.76, 4.89], [0.9, 0.53, 7.71], [7.42, 4.0, 1.08], [9.52, 6.54, 7.22], [8.73, 7.03, 10.08], [4.39, 10.58, 3.44], [4.83, 6.59, 5.87], [2.35, 9.73, 1.68], [10.05, 9.91, 9.55], [7.41, 0.4, 10.09], [6.56, 3.24, 9.22]], "Zn": [[3.76, 1.85, 8.22], [5.73, 3.4, 3.73], [3.56, 6.55, 3.41], [3.86, 3.95, 10.21], [2.08, 9.91, 9.77], [2.77, 1.87, 1.89]]}}, "density": {"method": "The volume that VASP's r²SCAN+rVV10 gave after the learned potential's quench.", "known_error": "It was 4% from the measured density (root mean square) in 45 oxide glasses and dense films.", "g_per_cm3": 3.48}, "thermal_conductivity": {"method": "Calculated by the harmonic theory of Allen and Feldman, in r²SCAN+rVV10 without spin, by our plane-wave PAW DFT code. That relaxed the cell's atoms again at its volume, to 0.003 eV/Å, and found its force constants by perturbation theory, at 500 eV and Γ. They were interpolated to 4×4×4 wavevectors, with the long-ranged forces of the Born charges. A mode's diffusivity sums its couplings to the others by the heat flux, and we gave that sum's delta function a Gaussian's standard deviation of 1.4 meV, which is four spacings of the lower half of the modes. The modes have Bose–Einstein statistics, and the structure is frozen at every temperature. Anharmonicity, the long free paths of sound waves, any electrons' heat and a film's interfaces are left out.", "known_error": "It usually reads low, and it failed its check on films. For about 55 bulk oxide glasses at room temperature, it gave a median 0.8 of the measured value, and 0.65 to 1.1 for eight in ten. About a quarter of those were measured as diffusivities, which we multiplied by our own heat capacities. For 19 oxide and nitride films the median was 0.8 too, but that range was 0.5 to 1.6, and it predicted the changes between one laboratory's films no better than assuming none. In–Zn and In–Ga–Zn oxides read 0.45 to 0.75, and no oxide of Hf or Zr could be checked. Other temperatures are nearly unchecked, and the cold values can be much lower still, as Si₃N₄'s was at 100 K.", "at_300_k_w_per_m_k": 0.872, "along_x_y_and_z_at_300_k_w_per_m_k": [0.817, 0.922, 0.878], "by_temperature_w_per_m_k": {"100 K": 0.436, "150 K": 0.606, "200 K": 0.725, "250 K": 0.81, "300 K": 0.872, "400 K": 0.954, "500 K": 1.0, "600 K": 1.03}}, "dielectric_response": {"method": "Perturbation theory in r²SCAN+rVV10 by our DFT code, on a shifted 2×2×2 mesh, with the ions' part from the harmonic modes at Γ. One soft mode can dominate that part in a cell.", "known_error": "These weren't themselves checked against measurements. In 356 oxide cells both constants were a median 2% above those of a method in VASP, whose static constant erred by about 25% against measured oxides. That one was 1.6 to 1.8 times too high for five of nine films with much La or Zr, and only 0.4 to 0.6 of the four highest measured constants, those of Nb₂O₅, SrTa₂O₆, LaLuO₃ and a bismuth borate.", "electronic_dielectric_constant": 2.77, "static_dielectric_constant": 8.98, "mean_born_charges_e": {"Al": 2.81, "La": 3.94, "O": -1.81, "Si": 3.19, "Zn": 2.08}}, "run_times": ["r²SCAN+rVV10 relaxation, perturbation theory with a field and Allen–Feldman sums in our DFT code (101 atoms): 413 s on 16 vCPUs (AMD EPYC)."]}